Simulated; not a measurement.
{"formula": "CeCo9Ge4", "space_group": "I4/mcm", "property": "relaxed structure and formation energy", "method": {"name": "r²SCAN", "program": "dft", "known_error": "On magnetic metals in our tests, it missed measured formation enthalpies by 0.08 eV per atom and volumes by 2% on average. Its competing phases and elements may have used any of our builds. Put on one zero, their energies agreed within 0.13 meV per atom in nine of ten, but about one magnetic run in fifty ended in another state."}, "notes": ["A learned potential took the relaxation's first steps, and DFT finished it. No distortion of lower symmetry was looked for, except any that an order of spins or orbitals brings, so the crystal may be unstable against one.", "The hull is built from a list of measured and predicted phases of these elements, in the same method. Most of those were relaxed by a learned potential and then loosely by DFT, which in a few left the potential's cell as it was.", "In our tests the cohesive energies of 22 transition metals missed by 0.4 eV per atom on average, and a compound carries its elements' errors in proportion.", "The states at the Fermi level are averaged over about 0.1 eV.", "A label such as Co1 counts that element's sites, in the structure's order.", "The formation energy is relative to fcc Ce, ferromagnetic fcc Co (lower in r²SCAN than its usual form) and diamond Ge.", "Our list of phases has no other structure of this formula, so none was compared.", "r²SCAN leaves the 4f electron of trivalent Ce at the Fermi level, which can make an insulator a metal. A partly filled 4f shell has several states in r²SCAN, and a calculation can end in one that is up to 0.1 eV per atom above the lowest. r²SCAN puts the magnetic metals Cr, Fe and Co too low in energy beside many of their compounds, so one that has been made can seem unstable, most of all where that element is among its competing phases. In our tests, the formation energies of CoSb, Co₂P, Zr₂Co, HfCo₂, FeGe, FeSi and Cr₃Si lay about 0.1 to 0.2 eV per atom above measured ones, but those of Pt's alloys with Cr or Fe (CrPt₃, FePt, FePt₃ and Fe₃Pt) lay about as far below.", "r²SCAN can give a metal moments that are too large, or that the real one lacks, and can choose the wrong order.", "The moment on Ce is the spin alone, without the orbital moment, which opposes the spin and is usually larger."], "caution": "Some of these results are doubtful; see the notes after them.", "structure": {"cell": {"a": 7.881, "c": 11.913}, "sites": [["Ce", "4a", 0, 0, 0.25], ["Co", "4d", 0, 0.5, 0], ["Co", "16k", 0.0623, 0.1978, 0], ["Co", "16l", 0.1188, 0.6188, 0.3243], ["Ge", "16l", 0.1756, 0.6756, 0.129]], "relaxed_in": "r²SCAN", "before_relaxation": {"source": "a calculated one from the Materials Project", "space_group": "I4/mcm", "cell": {"a": 7.869, "c": 11.789}, "sites": [["Ce", "4a", 0, 0, 0.25], ["Co", "4d", 0, 0.5, 0], ["Co", "16k", 0.066, 0.1993, 0], ["Co", "16l", 0.1232, 0.6232, 0.3221], ["Ge", "16l", 0.1739, 0.6739, 0.1254]]}}, "values": {"formation_energy_eV_per_atom": -0.191, "energy_above_hull_meV_per_atom": 31, "cohesive_energy_eV_per_atom": 4.62, "band_gap_eV": 0.0, "states_at_fermi_level_per_eV_per_atom": 0.68, "unenhanced_sommerfeld_coefficient_mJ_per_K2_per_mol_of_atoms": 1.6, "density_g_per_cm3": 8.63, "volume_Å3_per_atom": 13.21, "magnetic_order": "ferromagnetic", "kind_of_order_is_decided_in_this_method": false, "net_moment_μB_per_formula_unit": 13.93, "dimensions_of_bonding": 3, "is_polar": false, "nearest_neighbours_Å": {"Co–Co": 2.31, "Co–Ge": 2.36, "Ce–Ge": 3.24}, "neighbours": {"Ce": "8 Ge at 3.24 Å and 16 Co (8 at 3.27 and 8 at 3.40 Å)", "Co1": "8 Co (4 at 2.43 and 4 at 2.48 Å) and 4 Ge at 2.49 Å [icosahedron]", "Co2": "6 Co at 2.31 to 2.67 Å, 4 Ge (2 at 2.58 and 2 at 2.62 Å) and 2 Ce at 3.40 Å [1 more Co at 3.27 Å]", "Co3": "4 Ge (1 at 2.36, 1 at 2.41 and 2 at 2.43 Å), 6 Co (1 at 2.48, 4 at 2.58 and 1 at 2.65 Å) and 2 Ce at 3.27 Å", "Ge": "9 Co at 2.36 to 2.62 Å, 1 Ge at 3.07 Å and 2 Ce at 3.24 Å"}, "lowest_mixture_of_other_formulas": [{"formula": "CeCo2Ge2", "space_group": "I4/mmm", "share_of_atoms": 0.357, "formation_energy_eV_per_atom": -0.538, "structure_is_from": "the Materials Project"}, {"formula": "Co", "share_of_atoms": 0.357}, {"formula": "CoGe", "space_group": "Pnma", "share_of_atoms": 0.286, "formation_energy_eV_per_atom": -0.104, "structure_is_by_analogy": true}], "energy_above_that_mixture_meV_per_atom": 31}, "notes_on_the_results": {"notes": ["The relaxed crystal is itself among the listed phases, one from the Materials Project, and the Materials Project or the COD lists a sample in its space group.", "The magnetic order is undecided, since the lowest states are too close to rank with confidence."]}, "run_times": {"relaxation_and_ground_state": ["The learned potential PET-OMat, first guess at the structure, which DFT may not use (28 atoms): 7 s on 4 vCPUs (AMD EPYC).", "r²SCAN single point, 15 runs (28 atoms, spin-polarised): from 2.6 min (3×3×3 k-mesh) to 42 min (5×5×5 k-mesh, light settings) on 4 vCPUs, summing to 4.1 h.", "r²SCAN single point, 11 runs (28 atoms, 5×5×5 k-mesh, spin-polarised, light settings): 75 s to 26 min each on 16 vCPUs, summing to 76 min.", "r²SCAN single point, 12 runs (spin-polarised): from 4.5 min to 20 min (both of those: 28 atoms, 5×5×5 k-mesh, light settings) on 32 vCPUs, summing to 1.7 h.", "r²SCAN single point, 5 runs (28 atoms, spin-polarised): from 27 s to 3.7 min (both of those: 5×5×5 k-mesh, light settings) on one H100 GPU, summing to 11 min.", "r²SCAN relaxation, 2 runs (28 atoms, 5×5×5 k-mesh, spin-polarised): 31 min (7 steps) and 39 min (9 steps) on 4 vCPUs (Intel Xeon).", "r²SCAN single point, 20 runs (28 atoms): from 24 s (5×5×5 k-mesh, light settings) to 45 min (5×5×5 k-mesh, spin-polarised, light settings) on 4 vCPUs, summing to 2.5 h.", "r²SCAN single point, 21 runs (spin-polarised, light settings): from 20 s to 9.4 min (both of those: 28 atoms, 5×5×5 k-mesh) on 16 vCPUs, summing to 56 min.", "r²SCAN single point, 3 runs (28 atoms, 5×5×5 k-mesh, spin-polarised, light settings): 5 to 11 s each on one H100 GPU, summing to 22 s.", "r²SCAN single point, with its SCF unconverged, 2 runs (28 atoms, 5×5×5 k-mesh, spin-polarised, light settings): 9.3 to 11 min each on 16 vCPUs (AMD EPYC).", "r²SCAN single point, with its SCF unconverged (28 atoms, 5×5×5 k-mesh, spin-polarised, light settings): 45 min on 4 vCPUs (AMD EPYC 9R45).", "r²SCAN relaxation (28 atoms, 5×5×5 k-mesh, spin-polarised, 7 steps): 5.9 min on 16 vCPUs (Intel Xeon).", "r²SCAN single point with band energies (28 atoms, 245 k-points, bands at 70 k-points, spin-polarised): 20 s on one H100 GPU.", "Together these used 132 vCPU-hours and 12 min of an H100."]}}